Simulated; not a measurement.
{"formula": "Zr3Al2", "space_group": "P4_2/mnm", "property": "phonon spectrum", "method": {"name": "harmonic phonons by finite displacements in r²SCAN", "program": "The DFT code for the forces and phonopy 4.13 for the interpolation, with our own scripts for the force constants and sums", "known_error": "In our tests on crystals that r²SCAN makes metals without moments, the entropy at 298 K was typically 2% from the measured one and at worst 13% too low (13 crystals), the highest optical frequency at Γ, without any longitudinal shift, typically 4% and at worst 14% (14), and the zone's boundary wasn't tested."}, "notes": ["The force constants are from frozen waves at 6 distinct wavevectors, on a superlattice that is at least 13 Å across.", "The electrons are smeared by 0.15 eV, which weakens any anomaly that comes from the Fermi surface.", "The sums over the modes are given whether or not the crystal survives to each temperature, and leave out anharmonicity, thermal expansion and the electrons' part.", "The k-points can move a metal's low modes far: in our tests a denser mesh raised one by half in one metal, and made a large imaginary one real in another.", "An instability that the Fermi surface causes between the calculated wavevectors could be missed, as could a weak one to a uniform strain.", "The Debye temperature is that of a Debye spectrum with the same mean frequency, and can lie far from the usual one, which rests on the sound waves.", "The dispersion's lines are in the reciprocal axes of the conventional cell, and run from Γ up to the wave that doubles the primitive cell. A point with * is interpolated, which is least sure for the lowest branches, and can make a real mode imaginary."], "caution": "The crystal's structure or ground state is in some doubt; see the notes after the results.", "values": {"has_imaginary_modes": false, "highest_frequency_cm-1": 393, "optical_frequencies_at_gamma_cm-1": [44, 58, 70, 89, 89, 99, 99, 100, 107, 109, 113, 119, 119, 121, 129, 129, 130, 147, 147, 152, 152, 152, 155, 155, 158, 158, 158, 165, 166, 171, 171, 179, 190, 252, 254, 258, 262, 262, 266, 267, 267, 276, 276, 278, 282, 284, 286, 286, 292, 292, 308, 308, 316, 365, 383, 385, 393], "frequencies_at_zone_boundary_cm-1": {"X": [46, 46, 77, 77, 80, 80, 86, 86, 94, 94, 106, 106, 118, 118, 120, 120, 128, 128, 134, 134, 138, 138, 141, 141, 146, 146, 149, 149, 151, 151, 158, 158, 170, 170, 180, 180, 256, 256, 259, 259, 265, 265, 272, 272, 277, 277, 280, 280, 285, 285, 293, 293, 302, 302, 305, 305, 376, 376, 389, 389], "M": [51, 51, 87, 87, 88, 88, 97, 97, 107, 107, 108, 108, 110, 110, 123, 123, 127, 127, 130, 130, 131, 131, 133, 133, 142, 142, 147, 147, 161, 161, 161, 161, 164, 164, 171, 171, 258, 258, 259, 259, 266, 266, 269, 269, 272, 272, 275, 275, 288, 288, 296, 296, 305, 305, 308, 308, 374, 374, 390, 390], "R": [60, 60, 70, 70, 93, 93, 95, 95, 107, 107, 108, 108, 115, 115, 118, 118, 135, 135, 137, 137, 142, 142, 142, 142, 148, 148, 151, 151, 158, 158, 164, 164, 169, 169, 170, 170, 259, 259, 261, 261, 264, 264, 265, 265, 269, 269, 284, 284, 289, 289, 290, 290, 304, 304, 307, 307, 379, 379, 387, 387], "A": [71, 71, 74, 74, 74, 74, 102, 102, 104, 104, 112, 112, 116, 116, 121, 121, 125, 125, 134, 134, 136, 136, 143, 143, 150, 150, 155, 155, 157, 157, 157, 157, 172, 172, 181, 181, 258, 258, 261, 261, 261, 261, 269, 269, 270, 270, 279, 279, 291, 291, 295, 295, 300, 300, 300, 300, 379, 379, 386, 386], "Z": [86, 86, 88, 88, 89, 89, 90, 90, 101, 101, 104, 104, 108, 108, 115, 115, 130, 130, 136, 136, 137, 137, 144, 144, 147, 147, 155, 155, 156, 156, 157, 157, 158, 158, 172, 172, 258, 258, 261, 261, 262, 262, 270, 270, 276, 276, 283, 283, 289, 289, 300, 300, 300, 300, 301, 301, 379, 379, 389, 389]}, "dispersion_cm-1": {"(ζ, 0, 0)": {"ζ = 0": [0, 0, 0, 44, 58, 70, 89, 89, 99, 99, 100, 107, 109, 113, 119, 119, 121, 129, 129, 130, 147, 147, 152, 152, 152, 155, 155, 158, 158, 158, 165, 166, 171, 171, 179, 190, 252, 254, 258, 262, 262, 266, 267, 267, 276, 276, 278, 282, 284, 286, 286, 292, 292, 308, 308, 316, 365, 383, 385, 393], "ζ = 1/4*": [40, 44, 44, 54, 62, 77, 90, 95, 96, 98, 103, 106, 107, 111, 118, 123, 125, 127, 132, 136, 141, 141, 142, 151, 152, 153, 153, 155, 156, 158, 161, 161, 164, 173, 177, 187, 253, 255, 258, 262, 264, 265, 268, 270, 277, 277, 279, 282, 282, 286, 292, 293, 294, 305, 305, 313, 369, 381, 387, 392], "ζ = 1/2": [46, 46, 77, 77, 80, 80, 86, 86, 94, 94, 106, 106, 118, 118, 120, 120, 128, 128, 134, 134, 138, 138, 141, 141, 146, 146, 149, 149, 151, 151, 158, 158, 170, 170, 180, 180, 256, 256, 259, 259, 265, 265, 272, 272, 277, 277, 280, 280, 285, 285, 293, 293, 302, 302, 305, 305, 376, 376, 389, 389]}, "(ζ, ζ, 0)": {"ζ = 0": [0, 0, 0, 44, 58, 70, 89, 89, 99, 99, 100, 107, 109, 113, 119, 119, 121, 129, 129, 130, 147, 147, 152, 152, 152, 155, 155, 158, 158, 158, 165, 166, 171, 171, 179, 190, 252, 254, 258, 262, 262, 266, 267, 267, 276, 276, 278, 282, 284, 286, 286, 292, 292, 308, 308, 316, 365, 383, 385, 393], "ζ = 1/4*": [47, 52, 52, 60, 83, 88, 95, 97, 97, 99, 99, 104, 108, 110, 118, 121, 126, 126, 130, 132, 141, 142, 146, 146, 147, 148, 152, 154, 156, 157, 159, 161, 162, 171, 174, 184, 256, 256, 258, 262, 263, 266, 268, 270, 274, 277, 279, 280, 284, 287, 293, 295, 297, 302, 308, 311, 370, 379, 387, 391], "ζ = 1/2": [51, 51, 87, 87, 88, 88, 97, 97, 107, 107, 108, 108, 110, 110, 123, 123, 127, 127, 130, 130, 131, 131, 133, 133, 142, 142, 147, 147, 161, 161, 161, 161, 164, 164, 171, 171, 258, 258, 259, 259, 266, 266, 269, 269, 272, 272, 275, 275, 288, 288, 296, 296, 305, 305, 308, 308, 374, 374, 390, 390]}, "(0, 0, ζ)": {"ζ = 0": [0, 0, 0, 44, 58, 70, 89, 89, 99, 99, 100, 107, 109, 113, 119, 119, 121, 129, 129, 130, 147, 147, 152, 152, 152, 155, 155, 158, 158, 158, 165, 166, 171, 171, 179, 190, 252, 254, 258, 262, 262, 266, 267, 267, 276, 276, 278, 282, 284, 286, 286, 292, 292, 308, 308, 316, 365, 383, 385, 393], "ζ = 1/4*": [48, 48, 59, 64, 79, 84, 87, 87, 98, 105, 105, 111, 111, 112, 115, 122, 124, 130, 130, 135, 143, 145, 145, 151, 151, 152, 153, 153, 157, 158, 158, 158, 166, 166, 171, 186, 255, 260, 261, 261, 261, 263, 263, 266, 276, 280, 280, 283, 287, 287, 288, 295, 295, 306, 306, 311, 370, 383, 387, 392], "ζ = 1/2": [86, 86, 88, 88, 89, 89, 90, 90, 101, 101, 104, 104, 108, 108, 115, 115, 130, 130, 136, 136, 137, 137, 144, 144, 147, 147, 155, 155, 156, 156, 157, 157, 158, 158, 172, 172, 258, 258, 261, 261, 262, 262, 270, 270, 276, 276, 283, 283, 289, 289, 300, 300, 300, 300, 301, 301, 379, 379, 389, 389]}}, "density_of_states": {"bin_width_cm-1": 20, "percent_of_modes": [0, 0, 2, 4, 8, 11, 9, 16, 9, 1, 0, 0, 4, 13, 10, 6, 0, 0, 3, 4]}, "mean_frequency_cm-1": 194, "mean_frequency_by_element_cm-1": {"Zr": 138, "Al": 276}, "debye_temperature_of_the_mean_frequency_K": 371, "widest_gap_cm-1": 62, "branch_groups": [{"branches": 36, "range_cm-1": [0, 190], "kinetic_energy_percent": {"Zr": 92}}, {"branches": 20, "range_cm-1": [252, 316], "kinetic_energy_percent": {"Al": 87, "Zr": 13}}, {"branches": 4, "range_cm-1": [365, 393], "kinetic_energy_percent": {"Al": 95}}], "zero_point_energy_meV_per_atom": 36.0, "vibrational_free_energy_meV_per_atom": {"50 K": 36, "100 K": 32, "200 K": 16, "298 K": -11, "600 K": -136, "1000 K": -361}, "vibrational_entropy_J_per_K_mol_atoms": {"50 K": 2.7, "100 K": 9.6, "200 K": 22.0, "298 K": 30.7, "600 K": 47.4, "1000 K": 60.0}, "isochoric_heat_capacity_J_per_K_mol_atoms": {"50 K": 6.1, "100 K": 14.1, "200 K": 20.9, "298 K": 22.9, "600 K": 24.4, "1000 K": 24.7}, "isochoric_specific_heat_at_298_K_J_per_g_K": 0.35, "mean_on_site_force_constant_N_per_m": {"Zr": 119, "Al": 130}, "rms_displacement_along_one_axis_at_298_K_Å": {"Zr": 0.082, "Al": 0.082}, "rms_displacement_along_one_axis_at_0_K_Å": {"Zr": 0.039, "Al": 0.051}, "rms_displacement_by_axis_at_298_K_Å": {"Zr": {"c": 0.092, "perpendicular to c": 0.077}, "Al": {"c": 0.089, "perpendicular to c": 0.078}}}, "structure": {"cell": {"a": 7.66, "c": 6.977}, "sites": [["Zr", "4d", 0, 0.5, 0.25], ["Zr", "4f", 0.1582, 0.1582, 0], ["Zr", "4g", 0.3025, 0.6975, 0], ["Al", "8j", 0.3792, 0.3792, 0.2151]], "relaxed_in": "r²SCAN", "starting_structure": "a calculated one from the Materials Project"}, "ground_state": {"method": "r²SCAN", "program": "dft", "energy_above_hull_meV_per_atom": 37, "magnetic_order": "none"}, "notes_on_the_results": {"notes": ["The zone's boundary is listed only where a wave doubles the cell. The softest mode there has 98% of its kinetic energy on Zr, and moves the atoms mostly along c. Zr moves furthest.", "The remaining notes are on the crystal's structure and ground state.", "Learned potentials relaxed some other structures of this formula and put them higher, and DFT didn't calculate them, so one may still be lower."]}, "run_times": {"this_property": ["r²SCAN single point, 43 runs: from 14 s (20 atoms, 256 k-points) to 7.1 min (40 atoms, 128 k-points) on 16 vCPUs, summing to 1.8 h.", "phonopy, phonon spectrum and thermal properties from given force constants (20 atoms): 2 s on 4 vCPUs (Intel Xeon).", "phonopy, phonon density of states from given force constants (20 atoms): 2 s on 4 vCPUs (Intel Xeon).", "phonopy, phonon dispersion from given force constants (20 atoms): 2 s on 4 vCPUs (Intel Xeon).", "Together these used 29 vCPU-hours."]}}